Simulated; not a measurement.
{"formula": "Sr2AlUO6", "space_group": "Fm-3m", "property": "magnetic ground state among collinear orders", "method": {"name": "r²SCAN+U (U = 1 eV on uranium)", "program": "dft", "known_error": "On oxides and halides of Ce and uranium we have tested it on only two measured magnets, which are too few to give its error."}, "notes": ["The moments are spins alone, and a site's is that within a sphere whose radius is about 0.4 of its atom's shortest bond.", "The values with spin–orbit coupling rest on a further run, with no atom moved and the spins started along c. All the others leave it out. A small change in an actinide's spin doesn't show that the coupling matters little.", "The moments on uranium are the spins alone, without the orbital moment, which opposes the spin and is usually as large or larger. The real moments on uranium, and their order, may be quite different, or they may vanish.", "In our tests on UO₂, CeO₂ and CeF₃, the gap in r²SCAN+U was about 1 to 3 eV too narrow (against the measured gaps in Chen and Kaltsoyannis, J. Phys. Chem. C 126, 11426, 2022; Lukens et al., Chemical Science, 2023; and Itoh et al., Journal of Luminescence, 2009).", "With spin–orbit coupling a gap in r²SCAN+U is usually too narrow, so it needn't be nearer the real one than the gap without."], "caution": "Some of these results are doubtful; see the notes after them.", "structure": {"cell": {"a": 8.082}, "sites": [["Sr", "8c", 0.25, 0.25, 0.25], ["Al", "4a", 0, 0, 0], ["U", "4b", 0.5, 0.5, 0.5], ["O", "24e", 0.2365, 0, 0]], "relaxed_in": "r²SCAN+U (U = 1 eV on uranium)", "starting_structure": "a calculated one from the Alexandria database"}, "values": {"magnetic_order": "antiferromagnetic", "kind_of_order_is_decided_in_this_method": false, "net_moment_μB_per_formula_unit": 0.0, "site_moments_μB": {"U": [0.86, -0.86]}, "with_spin_orbit": {"sizes_of_spin_moments_μB": {"U": 0.81}}, "without_it_on_the_same_k_points": {"sizes_of_spin_moments_μB": {"U": 0.86}}, "list_of_orders": [{"order": "the ground state's order (spins opposed in half of the U–U pairs at 5.72 Å)", "energy_meV_per_magnetic_atom": -0.4}, {"order": "spins opposed in 2/3 of the U–U pairs at 5.72 Å", "energy_meV_per_magnetic_atom": -0.2}, {"order": "parallel spins", "energy_meV_per_magnetic_atom": 0}, {"order": "no moments", "energy_meV_per_magnetic_atom": 854}]}, "ground_state": {"method": "r²SCAN+U", "program": "dft", "energy_above_hull_meV_per_atom": 25}, "notes_on_the_results": {"notes": ["By their coarse meshes of k-points, the list's energies can be several meV off.", "The lowest orders that were compared lie within 1 meV per magnetic atom of each other, so in this method the crystal would order only below about 10 K, if at all, unless other pairs of spins couple more strongly.", "The magnetic order is undecided, since the lowest states are too close to rank with confidence. One of them has a net moment of 1.0 μB per formula unit, and the values are for another. Spins are opposed in half of the U–U pairs at 5.72 Å and in all at 8.08 Å. The spins form alternating (111) layers, 4.7 Å apart.", "This is the lowest state found from four collinear starts. The list's distances and energies, per U, are from rougher runs with fewer k-points, on the structure relaxed from parallel spins. With the full k-points, and relaxed only where that promised a gain, this state lies 0.5 meV per U below parallel spins. Relaxing this order promised next to no gain, so its structure is the one to which the parallel start relaxed. The gap depends on the order: in r²SCAN+U and on the same k-points, another state, with a net moment of 1.0 μB per formula unit, has a gap that is 0.11 eV narrower. In the list, the state at +854 is a metal.", "The electrons with a U may settle in several states, and this is the lowest that a search found in this cell."]}}